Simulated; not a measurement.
{"formula": "Sr3RhZn", "space_group": "Pmmn", "property": "plasma frequency and Fermi velocity", "method": {"name": "r²SCAN", "program": "The DFT code and BoltzTraP2 26.3.1", "known_error": "In our tests on 28 metals, its plasma frequencies missed the measured ones by 13% in the median and were mostly too high, most of all in the magnets Fe and FeSn, at 1.7 and 2.6 times the measured."}, "notes": ["BoltzTraP2 interpolated the bands from 1930 irreducible k-points. The sums over the Fermi surface are at 300 K, without spin–orbit coupling. The plasma frequency is Drude's, unscreened. All electrons are taken to have one mean free path λ, which isn't calculated. Correlations that make electrons heavier are left out."], "values": {"plasma_frequency_eV": 3.1, "rms_fermi_velocity_1e5_m_per_s": 4.55, "resistivity_times_mean_free_path_1e-16_ohm_m2": 24.6, "lowest_plasma_frequency_eV": 2.45, "highest_plasma_frequency_eV": 3.69, "resistivity_times_mean_free_path_along_best_axis_1e-16_ohm_m2": 19.8, "resistivity_times_mean_free_path_along_worst_axis_1e-16_ohm_m2": 36.3}, "structure": {"origin_choice": 2, "cell": {"a": 4.387, "b": 10.529, "c": 7.136}, "sites": [["Sr", "2a", 0.25, 0.25, 0.2096], ["Sr", "4e", 0.25, 0.0634, 0.7599], ["Rh", "2b", 0.25, 0.75, 0.0965], ["Zn", "2b", 0.25, 0.75, 0.4398]], "relaxed_in": "r²SCAN", "starting_structure": "a calculated one from the Alexandria database"}, "ground_state": {"method": "r²SCAN", "program": "dft", "energy_above_hull_meV_per_atom": 80, "magnetic_order": "none"}, "notes_on_the_results": {"notes": ["The plasma frequency is 3.69 eV along c, 3.04 along a and 2.45 along b, with a root mean square of 3.10. On their own k-mesh, these sums have 0.59 states per eV and atom at the Fermi level.", "The resistivity times λ is 19.8 × 10⁻¹⁶ Ω m² along c, 22.9 along a and 36.3 along b, with a harmonic mean of 24.6."]}, "run_times": {"this_property": ["r²SCAN single point with band energies, 10 runs (10 atoms, 144 k-points): from 9 s (bands at 54 k-points) to 29 s (bands at 965 k-points) on 16 vCPUs, summing to 3.2 min.", "BoltzTraP2, band interpolation and Boltzmann transport, 5 runs (10 atoms): from 3 s (7 bands, 54 irreducible k-points) to 18 s (8 bands, 1,930 irreducible k-points) on 4 vCPUs (AMD EPYC), summing to 33 s.", "Together these used 53 vCPU-minutes."]}}